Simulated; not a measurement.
{"material": "amorphous Ca₀.₇Si₀.₃O₁.₃ on InP", "family": "amorphous insulators on silicon, germanium and other cubic channels", "design": {"channel": "InP", "host": "Ca", "guest": "Si", "share": 0.3, "nitrogen": 0}, "what": "one periodic stack of amorphous Ca₀.₇Si₀.₃O₁.₃ and InP(001), with two interfaces", "formula": "Ca47In48O99P40Si20", "method": "A stack is periodic, with two abrupt interfaces on InP(001), and has no native oxide, interlayer, hydrogen or fixed charge. Both of the channel's faces end in In. The insulator has just enough extra anions to take the electrons of the faces' cut bonds. The insulator was melted and quenched between the faces by the learned potential PET-MAD, with every mass set to 25 u, under restraints that keep the channel whole, its back bonds free of anions, the anions apart and the film unpolarised. Then r²SCAN relaxed it for up to about eight steps at one k-point, with the channel's inner planes held, and lined up the two sides by the potentials at their atoms. The insulator's edges are medians over 6 cells of the glass alone, which PET-MAD quenched and r²SCAN relaxed. They are from PBE0 with 1/ε∞ of exact exchange, in one snapshot of PET-MAD's zero-point and 300 K vibrations. The channel's edges are HSE06's at r²SCAN's lattice, with the valence edge raised as spin–orbit coupling raises r²SCAN's. The code is our DFT code, but for the channel's lattice and spin–orbit shift and the glass's ε∞, which are VASP's.", "check_against_measurements": {"summary": "This method failed its check, against internal photoemission from one group on 12 channels and photoemission from seven groups on silicon. Between channels, a change in the insulator's conduction edge over the channel's valence edge was 0.68 eV off (root mean square), where 0.5 was allowed and predicting no change gives 0.70. A change of insulator was 0.69 eV off for electrons, against 0.64, and 0.87 for holes, against 0.92. Without silica, both were about twice as far off as predicting no change. Against internal photoemission, the conduction edges of insulators other than silica lay 0.5 eV too low on silicon, on average, and 0.5 eV too high on germanium. Barriers for holes were 0.7 eV too high on average, and Al₂O₃'s and HfO₂'s on silicon 0.9 to 2.3 eV too high. Nine of the alloy channels weren't compared, SiGe among them. The channel's gap, which the barrier for electrons subtracts, is unchecked, as are the density, the permittivity and the bonds.", "properties": {}}, "caveats": ["The potential feels no long-range field, and it sets where the ions near the interface end up, and so the interface's dipole. Melting eight pairs again in r²SCAN moved their mean barriers by up to 0.7 eV, and the standard errors leave that out.", "A stack has a gap if r²SCAN gives it over 0.3 eV at its one k-point. The others are averaged in, and the mean is unsound if they are the majority.", "By our own rule, a cell is partly crystallised if its cations' strongest Bragg peak is over half a perfect crystal's. Glassy ones have 0.15 to 0.4 of it, and some lie between.", "The hybrid's gaps of these glasses can miss those of real films by about 2 eV either way. Silica's is 9.9 eV against a measured 8.9 (Afanas'ev and Stesmans, 2000)."], "this_stack": {"electron_barrier_ev": 2.653, "hole_barrier_ev": 2.352, "r2scan_gap_at_one_k_point_ev": 1.694}, "mean_of_all_stacks": {"electron_barrier_ev": 2.895, "hole_barrier_ev": 2.113, "percent_with_a_gap": 90.0}, "partly_crystallised": false, "strongest_bragg_peak_of_the_cations": 0.188, "mean_atom_of_the_channel_faces": {"bonds_to_insulator_anions": 2.062, "bonds_to_insulator_cations": 0.125, "bonds_along_the_face": 0.0, "share_with_under_four_bonds": 0.062}, "largest_force_left_ev_angstrom": 0.151, "quench_ps": 13.8, "structure_from_learned_potential": {"lattice_angstrom": [[11.81, 0.0, 0.0], [0.0, 11.81, 0.0], [0.0, 0.0, 36.114]], "sites_fractional": [["In", 0.0464, 0.0711, 0.4282], ["In", 0.2853, 0.2814, 0.4101], ["In", 0.9734, 0.4714, 0.4146], ["In", 0.2627, 0.7645, 0.3962], ["In", 0.5478, 0.0191, 0.4155], ["In", 0.7591, 0.2511, 0.4053], ["In", 0.5149, 0.5055, 0.4082], ["In", 0.726, 0.7399, 0.4112], ["P", 0.1285, 0.3804, 0.3703], ["P", 0.3947, 0.1271, 0.3735], ["P", 0.1208, 0.8976, 0.3724], ["P", 0.385, 0.6216, 0.3651], ["P", 0.6299, 0.3761, 0.3663], ["P", 0.8973, 0.1227, 0.372], ["P", 0.6296, 0.879, 0.3678], ["P", 0.8774, 0.6272, 0.3725], ["In", 0.0065, 0.2531, 0.3282], ["In", 0.2572, 0.0075, 0.3296], ["In", 0.0028, 0.7559, 0.3301], ["In", 0.2477, 0.4997, 0.3266], ["In", 0.5025, 0.2501, 0.3273], ["In", 0.7613, 0.0051, 0.3289], ["In", 0.5059, 0.7567, 0.3258], ["In", 0.7568, 0.5064, 0.3278], ["P", 0.125, 0.125, 0.2861], ["P", 0.375, 0.375, 0.2861], ["P", 0.125, 0.625, 0.2861], ["P", 0.375, 0.875, 0.2861], ["P", 0.625, 0.125, 0.2861], ["P", 0.875, 0.375, 0.2861], ["P", 0.625, 0.625, 0.2861], ["P", 0.875, 0.875, 0.2861], ["In", 0.0, 0.0, 0.2453], ["In", 0.25, 0.25, 0.2453], ["In", 0.0, 0.5, 0.2453], ["In", 0.25, 0.75, 0.2453], ["In", 0.5, 0.0, 0.2453], ["In", 0.75, 0.25, 0.2453], ["In", 0.5, 0.5, 0.2453], ["In", 0.75, 0.75, 0.2453], ["P", 0.125, 0.375, 0.2044], ["P", 0.375, 0.125, 0.2044], ["P", 0.125, 0.875, 0.2044], ["P", 0.375, 0.625, 0.2044], ["P", 0.625, 0.375, 0.2044], ["P", 0.875, 0.125, 0.2044], ["P", 0.625, 0.875, 0.2044], ["P", 0.875, 0.625, 0.2044], ["In", 0.0, 0.25, 0.1635], ["In", 0.25, 0.0, 0.1635], ["In", 0.0, 0.75, 0.1635], ["In", 0.25, 0.5, 0.1635], ["In", 0.5, 0.25, 0.1635], ["In", 0.75, 0.0, 0.1635], ["In", 0.5, 0.75, 0.1635], ["In", 0.75, 0.5, 0.1635], ["P", 0.125, 0.125, 0.1226], ["P", 0.375, 0.375, 0.1226], ["P", 0.125, 0.625, 0.1226], ["P", 0.375, 0.875, 0.1226], ["P", 0.625, 0.125, 0.1226], ["P", 0.875, 0.375, 0.1226], ["P", 0.625, 0.625, 0.1226], ["P", 0.875, 0.875, 0.1226], ["In", 0.0009, 0.9977, 0.0788], ["In", 0.2536, 0.2415, 0.0824], ["In", 0.0036, 0.4972, 0.0833], ["In", 0.2574, 0.7417, 0.0829], ["In", 0.5075, 0.9915, 0.0827], ["In", 0.7538, 0.2467, 0.0801], ["In", 0.5071, 0.4945, 0.0826], ["In", 0.7567, 0.7474, 0.0802], ["P", 0.1201, 0.3634, 0.0436], ["P", 0.3777, 0.1104, 0.043], ["P", 0.1325, 0.861, 0.0424], ["P", 0.3803, 0.6124, 0.042], ["P", 0.6305, 0.3768, 0.0389], ["P", 0.873, 0.1245, 0.0339], ["P", 0.629, 0.8717, 0.0385], ["P", 0.8932, 0.6248, 0.0405], ["In", 0.9813, 0.2791, 0.9967], ["In", 0.2793, 0.9597, 0.003], ["In", 0.051, 0.7114, 0.9983], ["In", 0.2628, 0.4691, 0.0056], ["In", 0.4913, 0.2467, 0.005], ["In", 0.721, 0.0203, 0.994], ["In", 0.4992, 0.7439, 0.0008], ["In", 0.7708, 0.4975, 0.0014], ["O", 0.2793, 0.1366, 0.6241], ["O", 0.3572, 0.5338, 0.8135], ["Si", 0.775, 0.6379, 0.7914], ["Ca", 0.771, 0.5492, 0.6232], ["O", 0.5816, 0.5174, 0.612], ["Ca", 0.9262, 0.7709, 0.4855], ["O", 0.6005, 0.2126, 0.7351], ["Si", 0.2884, 0.01, 0.6014], ["O", 0.5989, 0.9529, 0.8552], ["Ca", 0.2451, 0.2103, 0.9448], ["Ca", 0.2101, 0.1255, 0.696], ["O", 0.2343, 0.9132, 0.6275], ["O", 0.7132, 0.6327, 0.9686], ["Ca", 0.8251, 0.0274, 0.4729], ["O", 0.4056, 0.3956, 0.4385], ["Ca", 0.815, 0.4007, 0.7795], ["O", 0.2094, 0.0241, 0.8304], ["O", 0.7696, 0.8398, 0.4559], ["O", 0.6675, 0.9599, 0.5367], ["O", 0.9861, 0.4251, 0.5188], ["O", 0.3103, 0.234, 0.514], ["Si", 0.3389, 0.8661, 0.7409], ["O", 0.0476, 0.2207, 0.669], ["O", 0.4303, 0.1666, 0.832], ["Si", 0.3288, 0.3782, 0.7498], ["O", 0.4151, 0.7486, 0.7377], ["O", 0.2137, 0.02, 0.5638], ["O", 0.4985, 0.6408, 0.9515], ["O", 0.4005, 0.4323, 0.528], ["Ca", 0.9367, 0.201, 0.9042], ["Ca", 0.2813, 0.1361, 0.7798], ["O", 0.7546, 0.7534, 0.6241], ["O", 0.0671, 0.0682, 0.889], ["O", 0.9305, 0.6095, 0.8966], ["O", 0.3073, 0.3209, 0.7897], ["Ca", 0.2724, 0.6421, 0.7725], ["Ca", 0.3084, 0.6755, 0.9393], ["O", 0.6281, 0.6095, 0.4377], ["O", 0.4659, 0.4165, 0.7495], ["O", 0.9116, 0.0118, 0.8095], ["Ca", 0.4001, 0.8321, 0.6527], ["O", 0.313, 0.9216, 0.4957], ["O", 0.0133, 0.1316, 0.6034], ["Ca", 0.6106, 0.3613, 0.5747], ["O", 0.9519, 0.5846, 0.4659], ["O", 0.8794, 0.402, 0.9692], ["Ca", 0.5804, 0.042, 0.6211], ["O", 0.8471, 0.1298, 0.6526], ["Si", 0.6792, 0.7805, 0.6602], ["Si", 0.0099, 0.5812, 0.6463], ["O", 0.1603, 0.4391, 0.8451], ["O", 0.9025, 0.692, 0.786], ["O", 0.589, 0.8823, 0.6543], ["O", 0.7414, 0.569, 0.7533], ["O", 0.6728, 0.1272, 0.4374], ["Ca", 0.1201, 0.8547, 0.6952], ["O", 0.9618, 0.1729, 0.4691], ["O", 0.9054, 0.525, 0.6712], ["Si", 0.9836, 0.117, 0.6474], ["Ca", 0.6136, 0.0313, 0.9116], ["O", 0.1701, 0.7058, 0.8282], ["Ca", 0.6266, 0.2815, 0.9252], ["Ca", 0.7483, 0.5411, 0.4841], ["Si", 0.5135, 0.5754, 0.6456], ["O", 0.3868, 0.7732, 0.8459], ["O", 0.5556, 0.146, 0.5144], ["Ca", 0.4924, 0.3052, 0.6952], ["O", 0.211, 0.8154, 0.7514], ["O", 0.2596, 0.1798, 0.8808], ["O", 0.7875, 0.5407, 0.8237], ["O", 0.397, 0.645, 0.6386], ["Ca", 0.1178, 0.9153, 0.9237], ["O", 0.7893, 0.1427, 0.5244], ["Ca", 0.0281, 0.476, 0.9294], ["Ca", 0.7868, 0.5052, 0.8829], ["O", 0.7475, 0.1698, 0.893], ["Si", 0.3245, 0.3317, 0.5454], ["Si", 0.0475, 0.5117, 0.4891], ["O", 0.2017, 0.3653, 0.5623], ["O", 0.6894, 0.7405, 0.8004], ["O", 0.362, 0.8256, 0.9776], ["Ca", 0.901, 0.6841, 0.7172], ["Si", 0.299, 0.4747, 0.8476], ["Si", 0.6635, 0.0973, 0.5372], ["Ca", 0.8279, 0.7612, 0.9328], ["O", 0.6384, 0.4676, 0.9255], ["O", 0.4961, 0.896, 0.4547], ["O", 0.3697, 0.3677, 0.8662], ["Ca", 0.5812, 0.7624, 0.8504], ["O", 0.7946, 0.3617, 0.6133], ["Si", 0.0537, 0.3507, 0.838], ["Ca", 0.6335, 0.8061, 0.5011], ["Si", 0.3879, 0.2289, 0.8693], ["O", 0.6069, 0.6602, 0.6688], ["O", 0.4837, 0.4894, 0.6793], ["Ca", 0.8358, 0.1984, 0.5877], ["Ca", 0.0024, 0.616, 0.838], ["O", 0.6547, 0.1534, 0.5792], ["Ca", 0.1398, 0.2951, 0.6178], ["Ca", 0.8491, 0.9704, 0.696], ["Ca", 0.1247, 0.2637, 0.4896], ["O", 0.759, 0.8008, 0.6964], ["O", 0.311, 0.7447, 0.4497], ["O", 0.139, 0.589, 0.5116], ["O", 0.9565, 0.6196, 0.6057], ["Ca", 0.8489, 0.7624, 0.571], ["O", 0.9702, 0.3689, 0.8738], ["Si", 0.2681, 0.717, 0.8598], ["O", 0.7337, 0.9296, 0.9465], ["O", 0.3146, 0.9283, 0.7007], ["Si", 0.6214, 0.6008, 0.9354], ["O", 0.0924, 0.216, 0.8347], ["O", 0.7696, 0.0559, 0.7468], ["Ca", 0.5184, 0.2874, 0.7909], ["O", 0.1088, 0.4336, 0.4574], ["O", 0.4207, 0.9919, 0.593], ["O", 0.8332, 0.3834, 0.4371], ["O", 0.6655, 0.6712, 0.8992], ["O", 0.448, 0.7357, 0.5034], ["O", 0.826, 0.2688, 0.7326], ["O", 0.9628, 0.8653, 0.7331], ["O", 0.258, 0.4852, 0.7333], ["O", 0.9974, 0.8049, 0.9553], ["Ca", 0.7462, 0.0802, 0.8363], ["O", 0.6731, 0.3897, 0.5136], ["Ca", 0.2794, 0.5099, 0.6697], ["O", 0.2908, 0.583, 0.8788], ["Ca", 0.9738, 0.1632, 0.7754], ["O", 0.2251, 0.7835, 0.8967], ["Ca", 0.3314, 0.5808, 0.4925], ["O", 0.1069, 0.4865, 0.6346], ["O", 0.3126, 0.3387, 0.6433], ["Ca", 0.0841, 0.5205, 0.568], ["O", 0.0661, 0.2791, 0.9468], ["Si", 0.1549, 0.1129, 0.8587], ["Si", 0.3918, 0.8286, 0.4757], ["O", 0.1904, 0.1665, 0.4409], ["O", 0.4676, 0.1991, 0.9042], ["O", 0.7785, 0.6917, 0.5206], ["O", 0.0228, 0.9927, 0.6617], ["O", 0.1594, 0.5811, 0.972], ["O", 0.2105, 0.0369, 0.9592], ["O", 0.1242, 0.0841, 0.7502], ["Ca", 0.3915, 0.0612, 0.529], ["Ca", 0.8426, 0.301, 0.4947], ["O", 0.3213, 0.262, 0.7225], ["O", 0.0603, 0.6828, 0.6721], ["O", 0.6072, 0.1493, 0.9725], ["O", 0.3785, 0.9594, 0.7715], ["Ca", 0.8707, 0.3265, 0.6723], ["Ca", 0.5438, 0.5969, 0.731], ["Si", 0.3796, 0.2388, 0.6228], ["Ca", 0.0639, 0.9349, 0.5973], ["Ca", 0.8198, 0.884, 0.7759], ["Ca", 0.4107, 0.9634, 0.8321], ["O", 0.7198, 0.2297, 0.7946], ["O", 0.9975, 0.852, 0.5465], ["O", 0.0089, 0.9369, 0.4642], ["O", 0.9884, 0.3716, 0.7997], ["Ca", 0.1322, 0.9346, 0.5112], ["O", 0.3558, 0.3382, 0.9803], ["Si", 0.7254, 0.1853, 0.7499], ["O", 0.4057, 0.2725, 0.5792], ["Ca", 0.5134, 0.3128, 0.4878], ["Ca", 0.0883, 0.9195, 0.7853], ["O", 0.4926, 0.1982, 0.6428]]}, "structure_after_r2scan": {"lattice_angstrom": [[11.81, 0.0, 0.0], [0.0, 11.81, 0.0], [0.0, 0.0, 36.114]], "sites_fractional": [["In", 0.0281, 0.0732, 0.4285], ["In", 0.2747, 0.2772, 0.4096], ["In", 0.964, 0.467, 0.4134], ["In", 0.2535, 0.7637, 0.3968], ["In", 0.5358, 0.0147, 0.4144], ["In", 0.7488, 0.2477, 0.4052], ["In", 0.5074, 0.5022, 0.409], ["In", 0.7243, 0.7348, 0.4064], ["P", 0.1233, 0.3804, 0.3701], ["P", 0.3868, 0.1254, 0.373], ["P", 0.1139, 0.8966, 0.3718], ["P", 0.3794, 0.6223, 0.3665], ["P", 0.6239, 0.376, 0.3662], ["P", 0.8903, 0.1235, 0.3715], ["P", 0.6236, 0.8793, 0.3665], ["P", 0.8758, 0.6231, 0.3703], ["In", 0.0041, 0.2515, 0.328], ["In", 0.2533, 0.0033, 0.3294], ["In", 0.0028, 0.7546, 0.3293], ["In", 0.2461, 0.4987, 0.3268], ["In", 0.4988, 0.2476, 0.3274], ["In", 0.7581, 0.0033, 0.3286], ["In", 0.5017, 0.7535, 0.3259], ["In", 0.7532, 0.5028, 0.3273], ["P", 0.125, 0.125, 0.2861], ["P", 0.375, 0.375, 0.2861], ["P", 0.125, 0.625, 0.2861], ["P", 0.375, 0.875, 0.2861], ["P", 0.625, 0.125, 0.2861], ["P", 0.875, 0.375, 0.2861], ["P", 0.625, 0.625, 0.2861], ["P", 0.875, 0.875, 0.2861], ["In", 0.0, 0.0, 0.2453], ["In", 0.25, 0.25, 0.2453], ["In", 0.0, 0.5, 0.2453], ["In", 0.25, 0.75, 0.2453], ["In", 0.5, 0.0, 0.2453], ["In", 0.75, 0.25, 0.2453], ["In", 0.5, 0.5, 0.2453], ["In", 0.75, 0.75, 0.2453], ["P", 0.125, 0.375, 0.2044], ["P", 0.375, 0.125, 0.2044], ["P", 0.125, 0.875, 0.2044], ["P", 0.375, 0.625, 0.2044], ["P", 0.625, 0.375, 0.2044], ["P", 0.875, 0.125, 0.2044], ["P", 0.625, 0.875, 0.2044], ["P", 0.875, 0.625, 0.2044], ["In", 0.0, 0.25, 0.1635], ["In", 0.25, 0.0, 0.1635], ["In", 0.0, 0.75, 0.1635], ["In", 0.25, 0.5, 0.1635], ["In", 0.5, 0.25, 0.1635], ["In", 0.75, 0.0, 0.1635], ["In", 0.5, 0.75, 0.1635], ["In", 0.75, 0.5, 0.1635], ["P", 0.125, 0.125, 0.1226], ["P", 0.375, 0.375, 0.1226], ["P", 0.125, 0.625, 0.1226], ["P", 0.375, 0.875, 0.1226], ["P", 0.625, 0.125, 0.1226], ["P", 0.875, 0.375, 0.1226], ["P", 0.625, 0.625, 0.1226], ["P", 0.875, 0.875, 0.1226], ["In", 0.9967, 0.0011, 0.0783], ["In", 0.2495, 0.2457, 0.0825], ["In", 0.9993, 0.5017, 0.083], ["In", 0.2531, 0.7458, 0.0823], ["In", 0.5044, 0.9941, 0.0822], ["In", 0.751, 0.2489, 0.0795], ["In", 0.5028, 0.4986, 0.0822], ["In", 0.7531, 0.7507, 0.0798], ["P", 0.1184, 0.3699, 0.0433], ["P", 0.369, 0.1116, 0.0429], ["P", 0.1262, 0.8641, 0.0413], ["P", 0.3758, 0.6171, 0.0411], ["P", 0.6244, 0.3787, 0.0386], ["P", 0.8684, 0.1293, 0.032], ["P", 0.6258, 0.8761, 0.0373], ["P", 0.8855, 0.626, 0.0394], ["In", 0.9764, 0.2918, 0.997], ["In", 0.2675, 0.968, 0.0008], ["In", 0.0389, 0.7178, 0.9971], ["In", 0.2567, 0.4768, 0.0034], ["In", 0.481, 0.2504, 0.006], ["In", 0.7102, 0.0282, 0.9921], ["In", 0.4908, 0.7513, 1.0], ["In", 0.7593, 0.5012, 0.9996], ["O", 0.2377, 0.1498, 0.6251], ["O", 0.3305, 0.5291, 0.8143], ["Si", 0.7296, 0.6492, 0.7895], ["Ca", 0.7303, 0.5675, 0.6185], ["O", 0.5381, 0.5467, 0.6062], ["Ca", 0.9093, 0.7696, 0.4834], ["O", 0.5604, 0.2412, 0.7529], ["Si", 0.2441, 0.0228, 0.6032], ["O", 0.5715, 0.9656, 0.8547], ["Ca", 0.2332, 0.2177, 0.9442], ["Ca", 0.1605, 0.1392, 0.694], ["O", 0.1826, 0.9264, 0.6275], ["O", 0.6988, 0.6366, 0.9673], ["Ca", 0.807, 0.0199, 0.4747], ["O", 0.3991, 0.3856, 0.4372], ["Ca", 0.7979, 0.4228, 0.7772], ["O", 0.1669, 0.0439, 0.8284], ["O", 0.7608, 0.837, 0.4505], ["O", 0.6765, 0.9431, 0.522], ["O", 0.9561, 0.436, 0.5168], ["O", 0.2951, 0.2378, 0.513], ["Si", 0.2979, 0.8674, 0.7394], ["O", 0.0038, 0.2387, 0.6667], ["O", 0.3905, 0.181, 0.8298], ["Si", 0.276, 0.388, 0.7446], ["O", 0.3768, 0.7515, 0.7372], ["O", 0.1773, 0.0339, 0.5639], ["O", 0.4828, 0.6484, 0.9503], ["O", 0.385, 0.4335, 0.5301], ["Ca", 0.9023, 0.2182, 0.9108], ["Ca", 0.2477, 0.1433, 0.7774], ["O", 0.7064, 0.7688, 0.6187], ["O", 0.0268, 0.0881, 0.8876], ["O", 0.9083, 0.619, 0.8929], ["O", 0.2551, 0.3315, 0.7849], ["Ca", 0.2422, 0.6434, 0.7722], ["Ca", 0.2927, 0.6938, 0.9395], ["O", 0.6197, 0.6143, 0.4363], ["O", 0.4088, 0.4393, 0.746], ["O", 0.8795, 0.0073, 0.8092], ["Ca", 0.3555, 0.8424, 0.6493], ["O", 0.2966, 0.9255, 0.4979], ["O", 0.965, 0.1484, 0.6017], ["Ca", 0.5637, 0.4056, 0.5669], ["O", 0.9387, 0.5876, 0.4616], ["O", 0.8687, 0.4063, 0.9676], ["Ca", 0.5351, 0.0554, 0.6274], ["O", 0.8019, 0.1477, 0.6521], ["Si", 0.6383, 0.7919, 0.6567], ["Si", 0.9675, 0.594, 0.6432], ["O", 0.1385, 0.4442, 0.8547], ["O", 0.8599, 0.6983, 0.7853], ["O", 0.5426, 0.8893, 0.6541], ["O", 0.7013, 0.5854, 0.7499], ["O", 0.6582, 0.1254, 0.4368], ["Ca", 0.079, 0.8641, 0.6931], ["O", 0.9437, 0.1708, 0.4705], ["O", 0.8605, 0.5389, 0.6669], ["Si", 0.9381, 0.1349, 0.6461], ["Ca", 0.5884, 0.0369, 0.9127], ["O", 0.1493, 0.71, 0.8282], ["Ca", 0.5867, 0.2906, 0.9239], ["Ca", 0.7394, 0.5344, 0.4804], ["Si", 0.4756, 0.5861, 0.6435], ["O", 0.3631, 0.7855, 0.8448], ["O", 0.5334, 0.1261, 0.5167], ["Ca", 0.4688, 0.3143, 0.7011], ["O", 0.1706, 0.8143, 0.7495], ["O", 0.2188, 0.1995, 0.8786], ["O", 0.729, 0.5491, 0.8209], ["O", 0.3561, 0.6535, 0.6399], ["Ca", 0.0905, 0.9309, 0.9214], ["O", 0.7601, 0.1472, 0.5255], ["Ca", 0.0131, 0.4884, 0.9273], ["Ca", 0.7655, 0.5097, 0.8798], ["O", 0.7141, 0.1832, 0.8938], ["Si", 0.3004, 0.3347, 0.5451], ["Si", 0.0278, 0.5159, 0.4876], ["O", 0.1737, 0.3705, 0.558], ["O", 0.6482, 0.7559, 0.7976], ["O", 0.3593, 0.8397, 0.9759], ["Ca", 0.8585, 0.6947, 0.7148], ["Si", 0.2733, 0.4863, 0.8514], ["Si", 0.6467, 0.0717, 0.5354], ["Ca", 0.812, 0.766, 0.9306], ["O", 0.6202, 0.4745, 0.9234], ["O", 0.4683, 0.8895, 0.4503], ["O", 0.3511, 0.3765, 0.8657], ["Ca", 0.5573, 0.7737, 0.8514], ["O", 0.7339, 0.3757, 0.609], ["Si", 0.0232, 0.3731, 0.8418], ["Ca", 0.6145, 0.7887, 0.4898], ["Si", 0.3513, 0.2351, 0.8687], ["O", 0.5708, 0.6695, 0.6663], ["O", 0.4578, 0.4905, 0.6752], ["Ca", 0.7806, 0.2056, 0.5879], ["Ca", 0.9738, 0.6307, 0.8339], ["O", 0.6393, 0.0828, 0.5804], ["Ca", 0.0972, 0.3073, 0.6142], ["Ca", 0.8094, 0.9849, 0.695], ["Ca", 0.1069, 0.2646, 0.4896], ["O", 0.7236, 0.8137, 0.6912], ["O", 0.279, 0.7483, 0.4523], ["O", 0.1146, 0.5968, 0.5109], ["O", 0.9163, 0.6331, 0.6026], ["Ca", 0.797, 0.7898, 0.5643], ["O", 0.9382, 0.3758, 0.8775], ["Si", 0.2459, 0.7301, 0.8598], ["O", 0.7203, 0.9391, 0.944], ["O", 0.2748, 0.9283, 0.699], ["Si", 0.6053, 0.6076, 0.9342], ["O", 0.0494, 0.2376, 0.8319], ["O", 0.7353, 0.0807, 0.7447], ["Ca", 0.445, 0.3511, 0.799], ["O", 0.0949, 0.4343, 0.4584], ["O", 0.3769, 0.9972, 0.5976], ["O", 0.8235, 0.3806, 0.4364], ["O", 0.6481, 0.6804, 0.8984], ["O", 0.4277, 0.7365, 0.5024], ["O", 0.7658, 0.3013, 0.7275], ["O", 0.9214, 0.8763, 0.7315], ["O", 0.2003, 0.4936, 0.73], ["O", 0.9829, 0.8082, 0.9535], ["Ca", 0.7219, 0.0928, 0.8382], ["O", 0.6459, 0.39, 0.5089], ["Ca", 0.2337, 0.5214, 0.6675], ["O", 0.2744, 0.5981, 0.8798], ["Ca", 0.9306, 0.1572, 0.7773], ["O", 0.2037, 0.7989, 0.8961], ["Ca", 0.3089, 0.5863, 0.4954], ["O", 0.0636, 0.498, 0.6313], ["O", 0.2658, 0.3577, 0.6385], ["Ca", 0.045, 0.5347, 0.566], ["O", 0.0572, 0.291, 0.9467], ["Si", 0.1125, 0.1338, 0.8566], ["Si", 0.3682, 0.8308, 0.4759], ["O", 0.1726, 0.1694, 0.4404], ["O", 0.4266, 0.199, 0.9038], ["O", 0.758, 0.6866, 0.5161], ["O", 0.9789, 0.011, 0.6604], ["O", 0.1503, 0.5891, 0.9706], ["O", 0.1947, 0.0423, 0.9568], ["O", 0.086, 0.0913, 0.7485], ["Ca", 0.3634, 0.0647, 0.5335], ["Ca", 0.8216, 0.2972, 0.495], ["O", 0.2803, 0.2745, 0.7172], ["O", 0.0195, 0.6929, 0.6696], ["O", 0.5895, 0.1536, 0.9709], ["O", 0.3344, 0.9618, 0.7701], ["Ca", 0.8192, 0.3451, 0.6693], ["Ca", 0.5096, 0.6099, 0.7272], ["Si", 0.3388, 0.2532, 0.6243], ["Ca", 0.0169, 0.9537, 0.5948], ["Ca", 0.7793, 0.8937, 0.7745], ["Ca", 0.3868, 0.9753, 0.8294], ["O", 0.7477, 0.2401, 0.7955], ["O", 0.9629, 0.8633, 0.5439], ["O", 0.995, 0.9361, 0.4628], ["O", 0.9658, 0.4379, 0.8076], ["Ca", 0.1107, 0.9336, 0.5108], ["O", 0.3498, 0.3429, 0.9789], ["Si", 0.6938, 0.2105, 0.7536], ["O", 0.3744, 0.2733, 0.5802], ["Ca", 0.4936, 0.2948, 0.4863], ["Ca", 0.0557, 0.9268, 0.7837], ["O", 0.4479, 0.2145, 0.647]]}, "definitions": "The barrier for holes is the channel's valence edge less the insulator's, and that for electrons is the insulator's conduction edge less the channel's. By our own rule, the glass's valence edge passes over one filled level for every 20 anions, which in oxides usually puts it 0.2 to 0.7 eV under the highest, and with nitrogen can put it further. Its conduction edge passes over up to as many empty levels that are spread over fewer than ten atoms.", "run_times": ["r²SCAN and HSE06 on the channel's crystal in our DFT code (8 atoms): 28 s on 16 vCPUs (AMD EPYC).", "melt, quench and vibrations of the glass with PET-MAD, 6 runs (115 atoms): 1,193 to 2,113 s each on 4 vCPUs (Intel Xeon).", "r²SCAN relaxation of the glass in our DFT code, 6 runs (115 atoms): 186 to 749 s each on 16 vCPUs (AMD EPYC).", "levels of the glass in our DFT code, once with HSE06 and twice with dielectric-dependent PBE0, 6 runs (115 atoms): 310 to 515 s each on 16 vCPUs (AMD EPYC).", "melt and quench of the insulator on the channel with PET-MAD, 10 runs (254 atoms): 796 to 2,909 s each on 16 vCPUs (AMD EPYC, Intel Xeon).", "r²SCAN relaxation of the stack in our DFT code, 10 runs (254 atoms): 269 to 542 s each on 16 vCPUs (AMD EPYC, Intel Xeon)."]}